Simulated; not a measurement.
{"formula": "Mg4TiN4", "space_group": "P-1", "property": "point defect", "of": {"defect": "O on N's site", "site": ["N", "2i", 0.3404, 0.3196, 0.5267]}, "method": {"name": "r²SCAN supercell at one k-point, searched from several starting structures in PBEsol, relaxed in VASP, given its energies by single points in our DFT code, corrected for its size, and set against HSE06's band edges", "program": "VASP 6.6.1 for the supercells' structures, with our DFT code for their energies, our DFT code for the band edges and the permittivity, and pydefect 0.10.1 for the correction", "known_error": "Twenty donors' levels were 0.15 eV from measured ones on average, but the seven deeper than 0.1 eV were 0.4 off and the worst 1.4; formation energies were 0.5 eV off for Schottky and Frenkel pairs, nearly all in halides, and a like calculation of neutral oxygen vacancies was 0.8 eV off. All those tests but the oxygen vacancies' had VASP's energies for the supercells, and not our DFT code's. The cells weren't relaxed again in our DFT code, which would usually change the energies only slightly."}, "notes": ["Aligned by the mean electrostatic potential, HSE06's valence-band top lies 0.58 eV below r²SCAN's, and its conduction-band bottom 0.01 eV below r²SCAN's, whose gap is 2.22 eV with the supercell's settings. Unless it is said below, a deep level stays put while those edges move, so its depth changes by that edge's shift.", "The remaining notes are on the crystal's structure and ground state.", "The gap in r²SCAN is typically 20 to 30% too narrow, by our tests."], "caution": "Some of these results are doubtful; see the notes after them.", "structure": {"cell": {"a": 5.424, "b": 5.443, "c": 8.218, "alpha": 70.68, "beta": 83.59, "gamma": 68.87}, "sites": [["Mg", "2i", 0.2267, 0.3235, 0.2957], ["Mg", "2i", 0.2366, 0.5549, 0.9259], ["Mg", "2i", 0.242, 0.9793, 0.0867], ["Mg", "2i", 0.2548, 0.7401, 0.5028], ["Ti", "2i", 0.2222, 0.1072, 0.7301], ["N", "2i", 0.0063, 0.9148, 0.696], ["N", "2i", 0.01, 0.309, 0.8792], ["N", "2i", 0.3404, 0.3196, 0.5267], ["N", "2i", 0.4929, 0.8088, 0.8915]], "relaxed_in": "r²SCAN", "starting_structure": "a calculated one from the Materials Project"}, "values": {"host_band_gap_eV": 2.78, "stable_charges": [1, 0], "further_charges_may_be_stable": true, "transition_levels": [{"charges": "+1/0", "above_valence_band_eV": 2.74, "below_conduction_band_eV": 0.04, "kind": "shallow donor"}], "formation_energy_with_fermi_level_at_valence_band_top_eV": {"+1": -1.79, "0": 0.95}, "formation_energy_with_fermi_level_in_mid_gap_eV": -0.4, "growth_for_these_energies": {"favours_the_defect": "most", "chemical_potentials_from_elements_at_0_K_eV": {"O": -5.95, "N": -2.31}, "in_equilibrium_with": ["the phases into which the crystal would decompose, in its place", "elemental Mg", "solid Mg₃N₂ from the Materials Project", "solid MgO from the Materials Project"]}}, "ground_state": {"method": "r²SCAN", "program": "our DFT code", "energy_above_hull_meV_per_atom": 34, "magnetic_order": "none"}, "notes_on_the_results": {"notes": ["Charges from +1 to −1 were calculated, in a supercell of 72 atoms whose images lie 10.2 Å apart. There, at one mean-value k-point, away from Γ, VASP relaxed twelve defect structures with PBEsol, and then, with r²SCAN, the best at each charge that the defect held. A relaxation stops, often at its first step in the second functional, once it is predicted to gain under 4 meV more in the first or 8 meV in the second, and that gain is counted. One that runs out of steps may have up to 50 meV left. The size correction (after Kumagai and Oba) uses a static permittivity of 11.7 to 13.0 by axis. Of three sites it is on the one that is lowest at a charge of +1, by 0.40 and 0.52 eV in PBEsol. Its other charges were started only there, and on another site its levels may differ. Of the four sites that N has, only three were calculated.", "The formation energies and levels are from single points in our DFT code with r²SCAN, at the same k-point, on the structures that VASP relaxed: the perfect cell's and the defect's at a charge of +1. The elements' energies are our DFT code's too, as the chemical potentials are. The structures, the spins, the orbitals that decide which states count and the band masses are VASP's. So are r²SCAN's own gap and band edges above.", "The level (+1/0) is shallow: no deeper state of its electron was found by a search that began in PBEsol, and a hydrogen-like model with a calculated band mass of 0.48 free-electron masses binds it by roughly 0.043 eV.", "At a charge of +1, it has 1 Ti at 1.95 Å and 3 Mg at 2.03 to 2.12 Å, where N had 1 Ti at 1.89 Å and 3 Mg at 2.05 to 2.11 Å.", "These energies put the crystal 34 meV per atom above its competing phases of other formulas, so it is taken as level with them, which narrows the chemical potentials' range or fixes them.", "At a charge of −1 the extra electrons spread widely from each of the search's usual starting structures that settled in PBEsol, whose conduction band lies too low. So four distorted starting structures were relaxed again at a k-point where that band lies 0.61 eV higher. None gave a settled structure with those electrons localised in the gap. A DX centre isn't ruled out.", "N₂ and O₂ are taken as no richer than at 1000 K and 1 bar, and all else is at 0 K. With the Fermi level less than 1.79 eV above the valence-band top its energy is below zero, so it would form until it had pushed the Fermi level back.", "Only the nearest neighbours are listed, so longer bonds may be left out. HSE06 often makes so wide a gap too narrow, by a few tenths of an eV or, in the widest, by over 2 eV, so levels may lie further from one edge or both than is given, and one just inside the true gap may be missed. The edges' error also passes into the formation energies of charged states, and of those with a shallow or localised carrier."]}, "run_times": {"this_property": ["Our DFT code, r²SCAN single point (18 atoms, 60 k-points): 14 s on 4 vCPUs (Intel Xeon 6975P-C).", "Our DFT code, HSE06 single point with band energies (18 atoms, 60 k-points, bands at 1 k-point): 93 s on 16 vCPUs (Intel Xeon).", "Our DFT code, r²SCAN single point with band energies (18 atoms, 120 k-points, bands at 4 k-points): 26 s on 4 vCPUs (Intel Xeon Platinum 8488C).", "Our DFT code, r²SCAN DFPT Γ-point phonons, permittivity and Born charges with their ground state (18 atoms, 75 k-points, further k-points of its own for the field's response): 61 s on 16 vCPUs (AMD EPYC).", "pydefect, finite-size charge corrections, 11 runs: 2 to 4 s each on 4 vCPUs (AMD EPYC), summing to 33 s.", "Our DFT code, r²SCAN single point, 2 runs (72 atoms, 1 k-point): 17 s and 23 s (charged cell) on 4 vCPUs (Intel Xeon).", "Its runs, timed or not, include those on the perfect crystal, and any on an element, but not those behind its hull of competing phases."]}}